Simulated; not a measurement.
{"formula": "Rb2Rh2US6", "space_group": "C2/m", "property": "refractive index and optical absorption", "method": {"name": "r²SCAN by independent particles, moved to HSE06's gap, without excitons, local fields, phonons or spin–orbit coupling", "program": "dft", "known_error": "We have no test on magnets, and in our tests on 54 other crystals with direct gaps over 1.2 eV, it missed the refractive index measured below the gap by 3% on average."}, "notes": ["Spin–orbit coupling, which is left out, splits a partly filled f shell, and may change the gap and this spectrum markedly.", "The onsets share the error of HSE06's gap. We have no test on such magnets, and in our tests on four magnetic dioxides of actinides HSE06 missed the measured gap by 0.3 eV on average.", "The remaining notes are on the crystal's structure and ground state.", "A partly filled 5f shell has several states in r²SCAN, and a calculation can end in one that is up to 0.1 eV per atom above the lowest, with another gap and another ranking of the magnetic orders.", "The ground state's moments on uranium are the spins alone, without the orbital moments that spin–orbit coupling brings. The real moments on uranium, and their order, may be quite different, or they may vanish.", "r²SCAN puts the filled 5f levels of uranium too high and the empty ones too low, so the real gap may be much wider than r²SCAN's.", "The ground state's two gaps alone don't show whether spin–orbit coupling has inverted the bands.", "r²SCAN can choose the wrong magnetic order, or give one to a crystal that really has none."], "caution": "Some of these results are doubtful; see the notes after them.", "structure": {"cell": {"a": 6.161, "b": 10.976, "c": 8.132, "beta": 103.75}, "sites": [["Rb", "4g", 0, 0.1594, 0], ["Rh", "4h", 0, 0.3344, 0.5], ["U", "2c", 0, 0, 0.5], ["S", "4i", 0.315, 0, 0.3218], ["S", "8j", 0.235, 0.1835, 0.6747]], "relaxed_in": "r²SCAN", "starting_structure": "a calculated one from the Alexandria database"}, "values": {"refractive_index_at_long_wavelengths": 2.58, "electronic_permittivity": 6.66, "refractive_index_at_589_nm": 2.92, "refractive_index_at_589_nm_by_polarisation": {"perpendicular to the ab plane": 2.42, "at 23° from b": 3.04, "at 23° from a": 3.24}, "birefringence_at_long_wavelengths": 0.43, "birefringence_at_589_nm": 0.819, "abbe_number": null, "onset_of_direct_absorption_at_1_per_μm_eV": 1.94, "onset_above_band_gap_eV": 0.08, "onset_of_direct_absorption_at_10_per_μm_eV": 2.59, "direct_absorption_at_589_nm_per_μm": 2.0, "efficiency_of_an_ideal_solar_cell_0.5_μm_thick_by_direct_absorption_percent": 22.5}, "ground_state": {"method": "r²SCAN", "program": "dft", "energy_above_hull_meV_per_atom": 13, "magnetic_order": "antiferromagnetic"}, "notes_on_the_results": {"notes": ["Every transition is moved up by 1.48 eV, which makes the least direct gap 1.86 eV, as in HSE06. That is also its band gap, to within 0.02 eV.", "The transition across r²SCAN's least direct gap is forbidden or nearly so: its Kane energy 2|p|²/m is under 0.01 eV. The first transition at that point whose mean Kane energy is 1 eV or more lies 2.89 eV higher.", "Some polarisation reaches 1 per μm at 1.89 eV, and at 2.68 eV all of them do, a spread of 0.79 eV. The first polarisation lies at 35° from b and the last perpendicular to the ab plane, 81° apart.", "Up to 9 eV, the mean ε₂, smoothed by 0.1 eV, has peaks of 3.7 at 2.9 eV, 10 at 4.8 eV and 5.1 at 7.4 eV.", "Light of 589 nm lies above the direct gap, so the index there is the real part of a complex one, which we haven't tested and which can change fast with the wavelength. The mean index rises by 0.2546 from 656 to 486 nm, for an Abbe number of 7.6, which doesn't count, since the crystal absorbs at or near those wavelengths.", "Sunlight (AM1.5G) offers 18.1 mA/cm² above the band gap of 1.85 eV, of which a film 500 nm thick on a mirror, with no reflection at its front, absorbs 15.8. With only the radiative loss of a perfect absorber with that gap, a film's efficiency would be 22.5%. That is as uncertain as the absorption near the edge.", "The shift exceeds the gap that it corrects, so the strength of the absorption near the edge is uncertain. Where that absorption is strong, the index is uncertain too, even at long wavelengths. In a magnet one shift for all transitions is crude, and those within an ion's own shell, which colour many such crystals, are missing. Its magnetic order, with its orbitals, has less symmetry than the given structure, and so adds to any difference between polarisations. Domains, or warmth, would average that part out. With uranium, spin–orbit coupling could lower the edge by anything from almost nothing to about 1.2 eV, and no value from this spectrum is corrected for that. If p, d or f levels of uranium form a band edge, spin–orbit coupling mixes them, which can brighten a weak or forbidden transition, though not one that parity forbids, and can shrink the spread between polarisations. r²SCAN misplaces the f levels of uranium, so the transitions from or to them are unreliable."]}, "run_times": {"this_property": ["HSE06 single point with band energies, 2 runs (22 atoms, 18 k-points, bands at 8 k-points, spin-polarised): 25 to 29 min each on 32 vCPUs (Intel Xeon).", "PBEsol+U single point, with its SCF unconverged (22 atoms, 8 k-points, spin-polarised): 2.8 min on 4 vCPUs (Intel Xeon).", "PBEsol+U single point, 2 runs (22 atoms, 8 k-points, spin-polarised): 55 s to 12 min each on 4 vCPUs (Intel Xeon).", "PBEsol+U search for the lowest filling of the orbitals (22 atoms, 8 k-points, spin-polarised, light settings): 10 min on 4 vCPUs (Intel Xeon).", "r²SCAN single point with independent-particle optics, 2 runs (22 atoms, 180 k-points, spin-polarised): 13 min (1 k-point for the optics, 72 empty bands) and 48 min (142 empty bands, k·p interpolation between the k-points) on 32 vCPUs (Intel Xeon).", "r²SCAN single point with independent-particle optics, with its SCF unconverged (22 atoms, 180 k-points, 1 k-point for the optics, 72 empty bands, spin-polarised): 11 min on 16 vCPUs (Intel Xeon).", "Together these used 66 vCPU-hours."]}}